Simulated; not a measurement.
{"formula": "MgAl2O4", "space_group": "Fd-3m", "property": "the elastic constants, and the bulk, shear and Young's moduli", "method": {"name": "small strains, starting from the crystal as relaxed in optB88-vdW", "program": "VASP 6.6.1", "run_in": "optB88-vdW", "as_run": ["VASP strained the relaxed crystal, in optB88-vdW."], "in_general": "The cell is strained slightly along each independent direction, its atoms are relaxed, and the elastic constants are read from the stresses, in the ground state's own method and magnetic order. The moduli are Hill's means for a dense polycrystal at 0 K. They say how a perfect crystal gives at first, and nothing of when it yields or breaks. Our DFT code, VASP or ABINIT gives the forces and stresses, and our own scripts fit the constants to them. Outside our DFT code they also relax the atoms, and they correct VASP's stress for its cutoff."}, "notes": ["VASP strained the relaxed crystal, in optB88-vdW."], "values": {"bulk_modulus_in_GPa": 188, "shear_modulus_in_GPa": 101, "Young's_modulus_in_GPa": 256}, "structure": {"origin_choice": 2, "cell": {"a": 8.139}, "sites": [["Mg", "8a", 0.125, 0.125, 0.125], ["Al", "16d", 0.5, 0.5, 0.5], ["O", "32e", 0.2634, 0.2634, 0.2634]], "relaxed_in": "optB88-vdW", "starting_structure": "a measured one from the Crystallography Open Database"}, "notes_on_the_results": {"notes": ["Elastic constants in GPa (atoms relaxed under strains of about 1%): C₁₁ = 265, C₁₂ = 149, C₄₄ = 145.", "A polycrystal, by Hill's mean: bulk modulus 188 GPa, shear modulus 101 GPa, Young's modulus 256 GPa, Poisson's ratio 0.27."]}, "run_times": {"this_calculation": ["The learned potential PET-OMat, finite-difference Hessian to precondition DFT's relaxation, 3 runs (14 atoms): 7 to 9 s each on 4 vCPUs (AMD EPYC), summing to 25 s.", "VASP, optB88-vdW relaxation in a fixed cell for the elastic constants, 3 runs (14 atoms, 5×5×5 k-mesh): from 26 s (1 step) to 2.6 min (3 steps) on 16 vCPUs, summing to 5.3 min.", "Together these used 86 vCPU-minutes."]}}